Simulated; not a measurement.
{"formula": "Ca2IrPd3Ga4", "space_group": "P-4m2", "property": "orbital make-up of the electronic states", "method": {"name": "r²SCAN, with Löwdin's projections of the states", "program": "our DFT code", "known_error": "In our tests on 61 crystals, our DFT code and VASP agreed within 0.05 eV on a centre and 1 point on a share nine times in ten, but another choice of orbitals often changes a share by 10 to 60% of itself, and typically moves a centre by 0.1 eV, or by 0.3 for an early metal's d and 0.7 for a metal's p."}, "notes": ["Our DFT code projects the states on free atoms' orbitals, made orthogonal by Löwdin's method, and our own script averages over energy, so counts and shares are approximate.", "A shell's centre is the mean energy of the middle 80% of its filled states, over all its element's atoms, and its marks are the means around their 10% and 90% points. Its count includes its share of the bonds, so a formally empty shell has one too.", "Energies are from the Fermi level, and states are counted down to −12 eV, or −17 for Ga 4s and Ga 4p. A shell may have gaps between its marks, so its centre is a mean and needn't be a level. Weight in a distant band can pull a mark far out, and the centre too.", "Densities of states are of both spins, and are converged to about 5%, except beside narrow peaks and in dips. Those at the Fermi level are averaged over about 0.1 eV, so beside a steep edge they take in its tail.", "The rest of the states lies in shells that aren't named, such as most elements' outer s, or in no orbital, as between the atoms. Most metals' empty p shells aren't projected on, so their neighbours' counts and shares take in part of that weight.", "The empty d shell of Ca is projected on for the shares, and not for the counts.", "The d shell of Ca is wide enough to take in part of the neighbours' states, so its weight at the Fermi level can be too high.", "These states are calculated without spin–orbit coupling, which would split Ir 5d."], "structure": {"cell": {"a": 4.235, "c": 10.346}, "sites": [["Ca", "2g", 0, 0.5, 0.243], ["Ir", "1a", 0, 0, 0], ["Pd", "1b", 0.5, 0.5, 0], ["Pd", "2g", 0, 0.5, 0.6342], ["Ga", "1c", 0.5, 0.5, 0.5], ["Ga", "1d", 0, 0, 0.5], ["Ga", "2g", 0, 0.5, 0.874]], "relaxed_in": "r²SCAN", "starting_structure": "a calculated one from the Alexandria database"}, "values": {"filled_shells": {"Ir 5d": {"electrons_per_atom": 8.2, "centre_eV": -2.61, "lower_mark_eV": -4.8, "upper_mark_eV": -1.3}, "Pd 4d": {"electrons_per_atom": 9.3, "centre_eV": -3.63, "lower_mark_eV": -5.0, "upper_mark_eV": -2.3}, "Ga 4s": {"electrons_per_atom": 1.3, "centre_eV": -6.7, "lower_mark_eV": -8.8, "upper_mark_eV": -1.6}, "Ga 4p": {"electrons_per_atom": 2.3, "centre_eV": -3.1, "lower_mark_eV": -6.2, "upper_mark_eV": -0.5}}, "states_at_the_fermi_level_per_eV_per_atom": 0.39, "mean_states_per_eV_per_atom_in_ranges_from_the_fermi_level": {"−1.5 to 0 eV": 0.37, "−0.3 to 0 eV": 0.38, "0 to 0.3 eV": 0.46, "0 to 1.5 eV": 0.43}, "shares_at_the_fermi_level_percent": {"Ga 4p": 47, "Ca 3d": 17, "Pd 4d": 14, "Ir 5d": 8, "Ga 4s": 6, "the rest": 8}, "states_at_the_fermi_level_per_eV_per_atom_of_its_element": {"Ca 3d": 0.33, "Ir 5d": 0.32, "Pd 4d": 0.17, "Ga 4s": 0.06, "Ga 4p": 0.45}}, "ground_state": {"method": "r²SCAN", "program": "our DFT code", "energy_above_hull_meV_per_atom": 26, "magnetic_order": "none"}, "notes_on_the_results": {"notes": ["Within 1.5 eV of the Fermi level the density of states, per eV and atom and averaged over about 0.1 eV, is highest (0.50) at +0.25 eV. Within 1.5 eV of the Fermi level it is lowest (0.32) at −0.70 eV."]}, "run_times": {"this_property": ["Our DFT code, r²SCAN single point with density of states, 2 runs (10 atoms, 324 k-points, 1,792-point k-mesh for the density of states): 32 to 34 s each on 16 vCPUs (AMD EPYC).", "Of these, the runs added for the analysis of the shells (methods run: r²SCAN) used 8.5 vCPU-minutes.", "Of these, the runs added for the analysis of the Fermi level (methods run: r²SCAN) used 9.1 vCPU-minutes.", "A calculation may also rest on runs that weren't added for it."]}}